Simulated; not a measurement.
{"formula": "Mg6MnS8", "space_group": "Fm-3m", "property": "relaxed structure and formation energy", "method": {"name": "r²SCAN", "program": "dft", "known_error": "On compounds other than oxides and halides in our tests, it missed measured formation enthalpies by 0.06 eV per atom and volumes by 1.6% on average. Its competing phases and elements may have used one too. Put on one zero, their energies agreed within 0.13 meV per atom in nine of ten, but about one magnetic run in fifty ended in another state."}, "notes": ["A learned potential took the relaxation's first steps, and DFT finished it. No distortion of lower symmetry was looked for, except any that an order of spins or orbitals brings, so the crystal may be unstable against one.", "The hull is built from a list of measured and predicted phases of these elements, in the same method. Most of those were relaxed by a learned potential and then loosely by DFT, which in a few left the potential's cell as it was.", "In our tests the cohesive energies of 22 transition metals missed by 0.4 eV per atom on average, and a compound carries its elements' errors in proportion.", "A label such as S1 counts that element's sites, in the structure's order.", "The formation energy is relative to hcp Mg, antiferromagnetic δ-Mn (lower in r²SCAN than its usual form) and orthorhombic S₈.", "Our list of phases has no other structure of this formula, so none was compared.", "Its gap is called direct or indirect in the zone of the magnetic cell, which is twice as large as the crystal's primitive cell and folds its bands.", "r²SCAN can choose the wrong magnetic order, or give one to a crystal that really has none."], "caution": "Some of these results are doubtful; see the notes after them.", "structure": {"cell": {"a": 10.321}, "sites": [["Mg", "24d", 0, 0.25, 0.25], ["Mn", "4a", 0, 0, 0], ["S", "8c", 0.25, 0.25, 0.25], ["S", "24e", 0.2322, 0, 0]], "relaxed_in": "r²SCAN", "before_relaxation": {"source": "a calculated one, made by putting other elements into a structure from the Materials Project or the Crystallography Open Database and relaxing it with the learned potential PET-OMat", "space_group": "Fm-3m", "cell": {"a": 10.372}, "sites": [["Mg", "24d", 0, 0.25, 0.25], ["Mn", "4a", 0, 0, 0], ["S", "8c", 0.25, 0.25, 0.25], ["S", "24e", 0.2313, 0, 0]]}}, "values": {"formation_energy_eV_per_atom": -1.484, "energy_above_hull_meV_per_atom": 14, "cohesive_energy_eV_per_atom": 3.96, "band_gap_eV": 0.99, "gap_is_direct": false, "least_direct_gap_eV": 1.23, "density_g_per_cm3": 2.76, "volume_Å3_per_atom": 18.33, "magnetic_order": "antiferromagnetic", "kind_of_order_is_decided_in_this_method": true, "net_moment_μB_per_formula_unit": 0.0, "dimensions_of_bonding": 3, "is_polar": false, "nearest_neighbours_Å": {"Mn–S": 2.4, "Mg–S": 2.58}, "neighbours": {"Mg": "6 S (2 at 2.58 and 4 at 2.59 Å) [MgS₆ octahedron, angles 82 to 98°]", "Mn": "6 S at 2.40 Å [MnS₆ octahedron]", "S1": "6 Mg at 2.58 Å", "S2": "1 Mn at 2.40 Å and 4 Mg at 2.59 Å"}, "shortest_distances_of_other_pairs_Å": {"Mg–Mg": 3.65, "Mg–Mn": 3.65}, "lowest_mixture_of_other_formulas": [{"formula": "MgS", "space_group": "Fm-3m", "share_of_atoms": 0.8, "formation_energy_eV_per_atom": -1.677, "structure_is_from": "the Materials Project"}, {"formula": "MnS2", "space_group": "P-3m1", "share_of_atoms": 0.2, "formation_energy_eV_per_atom": -0.782, "structure_is_by_analogy": true}], "energy_above_that_mixture_meV_per_atom": 14}, "notes_on_the_results": {"notes": ["Through its 6 S, Mg shares edges with 8 Mg and 2 Mn, and corners with 6 Mg (Mg–S–Mg 172 to 180°). Through its 6 S, Mn shares edges with 12 Mg.", "The relaxed crystal is itself among the listed phases, one from Alexandria.", "Without a U, the gap in r²SCAN of a compound with moments on an open d shell can be several times too narrow."]}, "run_times": {"relaxation_and_ground_state": ["The learned potential PET-OMat, first guess at the structure, which DFT may not use (15 atoms): 9 s on 4 vCPUs (AMD EPYC).", "r²SCAN single point, 5 runs (spin-polarised): from 9 s (15 atoms, 4×4×4 k-mesh) to 19 s (30 atoms, 32 k-points, light settings) on 4 vCPUs (AMD EPYC), summing to 63 s.", "r²SCAN single point, 2 runs (30 atoms, spin-polarised): 9 s (32 k-points, light settings) and 15 s (108 k-points) on 16 vCPUs (AMD EPYC).", "r²SCAN relaxation (15 atoms, 4×4×4 k-mesh, spin-polarised, 5 steps): 7 s on 16 vCPUs (AMD EPYC).", "r²SCAN single point with band energies, 2 runs (30 atoms, 108 k-points, spin-polarised): 30 s (bands at 48 k-points) and 37 s (bands at 8 k-points) on 16 vCPUs (AMD EPYC).", "Together these used 31 vCPU-minutes."]}}